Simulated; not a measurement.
{"formula": "FeCu4Al5", "space_group": "P4/mmm", "property": "a calculation that gave no result", "of": {"calculation": "a calculation of field gradients", "settings": {"element": "Cu", "spin_orbit": false}}, "method": {"name": "a calculation of field gradients, for the crystal as relaxed in r²SCAN", "program": "dft"}, "notes": ["The remaining notes are on the crystal's structure and ground state.", "r²SCAN puts the magnetic metals Cr, Fe and Co too low in energy beside many of their compounds, so one that has been made can seem unstable, most of all where that element is among its competing phases.", "r²SCAN can give a metal moments that are too large, or that the real one lacks, and can choose the wrong order."], "structure": {"cell": {"a": 2.94, "c": 14.63}, "sites": [["Fe", "1a", 0, 0, 0], ["Cu", "2g", 0, 0, 0.1954], ["Cu", "2g", 0, 0, 0.4002], ["Al", "1d", 0.5, 0.5, 0.5], ["Al", "2h", 0.5, 0.5, 0.0905], ["Al", "2h", 0.5, 0.5, 0.2964]], "relaxed_in": "r²SCAN", "starting_structure": "a calculated one from the Alexandria database"}, "ground_state": {"method": "r²SCAN", "program": "dft", "energy_above_hull_meV_per_atom": 35, "magnetic_order": "antiferromagnetic"}, "notes_on_the_results": {"notes": ["The electrons settled in another state when they were calculated again."]}, "run_times": {"this_calculation": ["r²SCAN single point with electric field gradients, 4 runs (20 atoms, spin-polarised): from 31 s (400 k-points) to 41 s (675 k-points) on 16 vCPUs (AMD EPYC), summing to 2.3 min."]}}